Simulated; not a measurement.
{"formula": "CaZn3O4", "space_group": "Cm", "property": "lattice thermal conductivity", "of": {"temperature_K": 300}, "method": {"name": "the phonons' Boltzmann equation with three-phonon, four-phonon and isotope scattering, and wave-like tunnelling between branches, on forces from r²SCAN", "program": "The DFT code, phono3py 4.13 and FourPhonon 1.3, with our own scripts for the force constants", "known_error": "In our test of r²SCAN near 300 K on 44 crystals that are bonded in three dimensions, it lay typically 13% above single crystals' measured values and 50% above polycrystals', and one in ten was off by a factor of 2."}, "notes": ["The crystal is taken as perfectly ordered, and any mixing of its elements on one kind of site, as in a solid solution, would usually lower the conductivity, and greatly if their masses differ widely.", "The conductivity is a mean over directions, for the perfect lattice as it is at 0 K, whether or not that survives to this temperature.", "The force constants were fitted to the forces in 178 randomly displaced supercells, with Born charges found by perturbation theory with r²SCAN.", "The strongest bonds set the cubic forces' share, which says little of a loosely held atom.", "The carriers' medians are weighted by the heat that each mode carries, and that of the free path needn't be the product of the other two. These medians follow whichever modes still carry the heat, so more scattering can raise them.", "Branches are counted from the lowest at each wavevector.", "The phonons' mesh has 1,350 wavevectors, and a listed mode's share of the heat is that of all its equivalent wavevectors together. The modes nearest Γ also stand for the longer waves that the mesh misses, so their shares, and those of the lowest frequencies, depend on the mesh.", "Tunnelling between branches is in the conductivity, and is left out of the shares of the heat and of the medians.", "The grains' walls are taken to scatter every phonon. The values by axis within one grain have the bulk crystal's tunnelling.", "An element's sites are numbered in the order in which the structure lists them.", "Wavevectors q are in the reciprocal axes of the conventional cell.", "The remaining notes are on the crystal's structure and ground state.", "The gap of an oxide of Zn, Cd, In or tetravalent Sn in r²SCAN is often half the real one."], "caution": "The crystal's structure or ground state is in some doubt; see the notes after the results.", "values": {"conductivity_W_per_m_K": 10, "conductivity_by_axis_W_per_m_K": {"a": 9.8, "b": 13, "c": 7.8}, "principal_conductivities_W_per_m_K": [7.5, 9.8, 13], "isotopically_pure_conductivity_W_per_m_K": 10, "conductivity_in_100_nm_grains_W_per_m_K": 7.2, "conductivity_by_axis_within_one_100_nm_grain_W_per_m_K": {"a": 7.0, "b": 9.3, "c": 5.5}, "frequency_below_which_heat_is_carried_in_100_nm_grains_cm-1": {"50%": 90, "90%": 172}, "percent_of_heat_by_the_lowest_three_branches_in_100_nm_grains": 59, "lattice_thermal_diffusivity_mm2_per_s": 3.9, "isochoric_heat_capacity_MJ_per_m3_K": 2.58, "heat_carriers": {"median_free_path_nm": 25, "median_speed_km_per_s": 2.5, "median_lifetime_ps": 9.4, "percent_of_heat_capacity_that_carries_half_the_heat": 3.2}, "frequency_below_which_heat_is_carried_cm-1": {"50%": 75, "90%": 160}, "percent_of_heat_by_frequency_cm-1": {"0 to 40": 18, "40 to 60": 19, "60 to 80": 16, "80 to 100": 12, "100 to 120": 10, "120 to 140": 8, "140 to 160": 6, "160 to 180": 3, "180 to 200": 2, "over 200": 5}, "percent_of_heat_by_branch": {"1": 20, "2": 29, "3": 19, "4": 5, "5": 4, "6": 5, "7 to 24": 18}, "modes_that_carry_the_most_heat": [{"branch": 3, "at": "q = (0, 1/15, 0)", "equivalent_wavevectors": 2, "frequency_cm-1": 39, "speed_km_per_s": 5.8, "lifetime_ps": 48, "percent_of_heat": 2.0}, {"branch": 3, "at": "q = (1/5, 1/15, −1/9)", "equivalent_wavevectors": 4, "frequency_cm-1": 54, "speed_km_per_s": 5.6, "lifetime_ps": 22, "percent_of_heat": 1.4}, {"branch": 3, "at": "q = (1/5, 0, 0)", "equivalent_wavevectors": 2, "frequency_cm-1": 40, "speed_km_per_s": 6.2, "lifetime_ps": 33, "percent_of_heat": 1.4}, {"branch": 3, "at": "q = (0, 1/15, 1/9)", "equivalent_wavevectors": 4, "frequency_cm-1": 55, "speed_km_per_s": 5.4, "lifetime_ps": 22, "percent_of_heat": 1.2}, {"branch": 3, "at": "q = (1/5, 1/15, 0)", "equivalent_wavevectors": 4, "frequency_cm-1": 51, "speed_km_per_s": 5.5, "lifetime_ps": 21, "percent_of_heat": 1.2}, {"branch": 3, "at": "q = (0, 0, 1/9)", "equivalent_wavevectors": 2, "frequency_cm-1": 43, "speed_km_per_s": 5.8, "lifetime_ps": 31, "percent_of_heat": 1.2}, {"branch": 2, "at": "q = (1/5, 1/15, 0)", "equivalent_wavevectors": 4, "frequency_cm-1": 27, "speed_km_per_s": 3.4, "lifetime_ps": 51, "percent_of_heat": 1.2}, {"branch": 3, "at": "q = (1/5, 0, −1/9)", "equivalent_wavevectors": 2, "frequency_cm-1": 38, "speed_km_per_s": 5.4, "lifetime_ps": 31, "percent_of_heat": 1.1}], "heat_capacity_weighted_anharmonic_linewidth_percent_of_frequency": 1.7, "cubic_forces_at_classical_thermal_displacements_percent_of_harmonic": 22, "four_phonon_percent_of_heat_carrying_phonons_scattering": 8, "tunnelling_percent_of_conductivity": 2}, "structure": {"cell": {"a": 12.103, "b": 3.374, "c": 5.784, "beta": 117.89}, "sites": [["Ca", "2a", 0, 0, 0], ["Zn", "2a", 0.2402, 0, 0.8913], ["Zn", "2a", 0.5006, 0, 0.4877], ["Zn", "2a", 0.7557, 0, 0.4133], ["O", "2a", 0.0552, 0, 0.6887], ["O", "2a", 0.3087, 0, 0.2922], ["O", "2a", 0.5742, 0, 0.2545], ["O", "2a", 0.7935, 0, 0.7895]], "relaxed_in": "r²SCAN", "starting_structure": "a calculated one from the Alexandria database"}, "ground_state": {"method": "r²SCAN", "program": "dft", "energy_above_hull_meV_per_atom": 100, "magnetic_order": "none"}, "notes_on_the_results": {"notes": ["The direction of the lowest principal value lies 6° from the normal to a and b.", "The conductivity would be 9% higher without four-phonon scattering, and 6% lower in the relaxation-time approximation.", "Our own correction for the longest sound waves, which phono3py's mesh samples poorly, gives 8% of the conductivity.", "Tunnelling isn't calculated again for the mean values without four-phonon scattering, with one isotope of each element and in grains, but is held at 0.22 W/(m K).", "By the fitted force constants, the lowest optical mode at Γ is 89 cm⁻¹, moving the atoms mostly along b, with 43% of its kinetic energy on Zn (26% on Zn1), 35% on Ca and 21% on O (14% on O3); and the lowest mode of the waves that double the cell, at q = (0, 0, 1/2), is 44 cm⁻¹, moving the atoms mostly along a, with 65% of its kinetic energy on Zn (26% on Zn2 and 22% on Zn1), 21% on O and 14% on Ca.", "A separate calculation of its harmonic spectrum, by frozen waves, found no imaginary mode at its own wavevectors.", "The remaining notes are on the crystal's structure and ground state.", "Learned potentials relaxed some other structures of this formula and put them higher, and DFT didn't calculate them, so one may still be lower."]}, "run_times": {"this_property": ["Drawing of randomly displaced supercells: 1 s on 4 vCPUs (Intel Xeon).", "r²SCAN single point, 160 runs: from 10 s (24 atoms, 12 k-points) to 39 s (40 atoms, 12 k-points) on 4 vCPUs (AMD EPYC), summing to 59 min.", "r²SCAN single point, 22 runs: from 8 s (40 atoms, 15 k-points) to 22 s (40 atoms, 36 k-points) on 16 vCPUs (AMD EPYC), summing to 4.3 min.", "r²SCAN DFPT permittivity and Born charges with their ground state (8 atoms, 135 k-points, further k-points of its own for the field's response): 22 s on 16 vCPUs (AMD EPYC).", "phono3py and FourPhonon, phonon Boltzmann transport with three-phonon scattering and randomly sampled four-phonon processes, after a fit of force constants to given forces (8 atoms, 1,350 three-phonon q-points): 7.9 min on 16 vCPUs (AMD EPYC).", "Together these used 7.2 vCPU-hours."]}}